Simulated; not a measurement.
{"formula": "AgCrO4", "space_group": "Cmcm", "property": "dielectric response", "method": {"name": "PBEsol+U (U = 5 eV on Ag and 2.8 eV on Cr) perturbation theory, at 0 K, in its magnetic order", "program": "dft", "known_error": "In our tests of PBEsol on magnetic insulators, nearly all with a U, the electronic permittivity was typically 17% above the measured one (17 crystals, whose mean errors ran from 5 to 40%), and the static one typically 15% off, mostly too high, and at worst by about 43% (19, many measured at room temperature), but no tested crystal had a moment on a 4d or 5d metal."}, "notes": ["HSE06, or a U, can also open a gap in a crystal that is really a metal, and an insulator's response then doesn't apply to it.", "The indices and the reflectance, at normal incidence, hold well below the gap and above the vibrations, and the polarisability is by Clausius and Mossotti's relation. A single permittivity is a mean over directions, and the single index and the reflectance follow from the mean electronic permittivity. The principal indices are listed lowest first, and the birefringence is their spread.", "Tensors have x along a and y in the plane of a and b, and a Born tensor is that of the atom at its site's listed position, with a row for each direction of the field. An element's sites are numbered in the structure's order.", "The listed frequencies are harmonic, at Γ and transverse, with each degenerate set given once, and a negative one is imaginary. Stability away from Γ wasn't calculated.", "The remaining notes are on the crystal's structure and ground state.", "Without a U, r²SCAN can turn an insulating oxide or halide with moments into a metal.", "r²SCAN can give a metal moments that are too large, or that the real one lacks, and can choose the wrong order."], "caution": "Some of these results are doubtful; see the notes after them.", "structure": {"cell": {"a": 5.709, "b": 8.33, "c": 7.055}, "sites": [["Ag", "4a", 0, 0, 0], ["Cr", "4c", 0, 0.3509, 0.25], ["O", "8f", 0, 0.2419, 0.0561], ["O", "8g", 0.2381, 0.4646, 0.25]], "relaxed_in": "r²SCAN", "starting_structure": "a calculated one from the Materials Project"}, "values": {"static_permittivity": null, "electronic_permittivity": 13.3, "ionic_permittivity": null, "refractive_index": 3.64, "principal_refractive_indices": [3.037, 3.157, 4.546], "birefringence": 1.509, "reflectance_below_the_gap": 0.324, "electronic_polarisability_Å3_per_formula_unit": 16.5, "static_permittivity_tensor": null, "electronic_permittivity_tensor": [[9.22, 0, 0], [0, 9.97, 0], [0, 0, 20.7]], "born_charges_e": [{"site": "Ag", "mean": 2.48, "tensor": [[2.23, 0, 0], [0, 2.5, -0.43], [0, 1.32, 2.71]]}, {"site": "Cr", "mean": 4.89, "tensor": [[5.68, 0, 0], [0, 5.0, 0], [0, 0, 4.0]]}, {"site": "O1", "mean": -1.56, "tensor": [[-0.03, 0, 0], [0, -2.15, -2.03], [0, -2.03, -2.51]]}, {"site": "O2", "mean": -2.12, "tensor": [[-3.93, -2.04, 0], [-2.03, -1.6, 0], [0, 0, -0.84]]}], "infrared_active_frequencies_cm-1": [103, 110, 149, 151, 160, 231, 307, 344, 356, 412, 435, 800, 832, 843, 886], "permittivity_that_each_adds": null, "other_optical_frequencies_cm-1": [-144, 24, 88, 92, 111, 167, 180, 248, 267, 331, 350, 351, 368, 406, 649, 849, 849, 892], "highest_polar_longitudinal_frequency_cm-1": 929}, "ground_state": {"method": "r²SCAN", "program": "dft", "energy_above_hull_meV_per_atom": 53, "magnetic_order": "antiferromagnetic"}, "notes_on_the_results": {"notes": ["In r²SCAN the gap is under 0.3 eV, so the crystal was relaxed again in PBEsol+U, with a U of 5 eV on Ag and 2.8 eV on Cr. These results are for that crystal, and the structure that is given is the one from which it began. The new cell is 2.5% larger, and its gap on the k-mesh is 0.14 eV.", "The least direct gap is only 0.38 eV in PBEsol+U, whose gaps are usually too narrow, so the electronic permittivity and the figures that grow with it may be too large. In our tests r²SCAN's ε∞ was 7% above measurement in GaAs, but 29% in Cu₂O, whose band edge has d states.", "The static permittivity is too unsure to count as a result. A vibration at Γ is imaginary, at 144i cm⁻¹, so in PBEsol+U the crystal would distort, unless zero-point motion or heat holds it. The ions' response holds only at a minimum. Moving the atoms along the vibration at 144i cm⁻¹ would lower the space group to P2_1/m. As calculated, the static permittivity would be 17.6 along a, 13.0 along b and 24.4 along c, with a mean of 18.3.", "The lowest optical vibration's kinetic energy is 78% O and 22% Cr, and the highest one's 88% O and 12% Cr.", "By site, the lowest vibration's kinetic energy is 78% O2 and 22% Cr.", "The crystal has no gap in r²SCAN, and a separate run found one of 1.19 eV in HSE06.", "With so narrow a gap the electronic permittivity can be far off.", "The structure's symmetry forbids piezoelectricity.", "A separate calculation in HSE06, on the structure that is given, gave a mean electronic permittivity of 6.40. HSE06 was usually the nearer to measurement in our tests on magnets, so this record's electronic permittivity and indices may be too high by more than its known error says. But with so narrow a gap HSE06's can be far off too."]}, "run_times": {"this_property": ["r²SCAN+U single point (24 atoms, 36 k-points, spin-polarised): 36 s on 4 vCPUs (Intel Xeon).", "r²SCAN+U single point (24 atoms, 280 k-points, spin-polarised): 70 s on 16 vCPUs (Intel Xeon).", "r²SCAN+U relaxation (24 atoms, 120 k-points, spin-polarised, 3 steps): 33 s on 16 vCPUs (Intel Xeon).", "PBEsol+U single point, 4 runs (24 atoms, spin-polarised): from 14 s (16 k-points, light settings) to 27 s (36 k-points) on 4 vCPUs (Intel Xeon), summing to 81 s.", "PBEsol+U single point, 2 runs (24 atoms, spin-polarised): 16 s (120 k-points) and 22 s (128 k-points) on 16 vCPUs (Intel Xeon).", "PBEsol+U search for the lowest filling of the orbitals, 2 runs (24 atoms, 8 k-points, spin-polarised, light settings): 8 to 9 s each on 4 vCPUs (Intel Xeon).", "PBEsol+U relaxation (24 atoms, 60 k-points, spin-polarised, 8 steps): 25 s on 16 vCPUs (Intel Xeon).", "PBEsol+U single point with band energies, 2 runs (24 atoms, 120 k-points, spin-polarised): 28 s (bands at 91 k-points) and 33 s (bands at 22 k-points) on 16 vCPUs (Intel Xeon).", "PBEsol+U DFPT Γ-point phonons, permittivity and Born charges with their ground state (24 atoms, 120 k-points, 480-point k-mesh for the field's response in a reduced basis, spin-polarised): 88 min on 32 vCPUs (Intel Xeon).", "Together these used 48 vCPU-hours."]}}